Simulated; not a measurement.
{"material": "amorphous Si₁₃Se₈₇", "nominal_atomic_percent": {"Se": 87.0, "Si": 13.0}, "how_its_cells_were_made": "A learned potential (a NEP) cooled 6 melts of about 100 atoms (starting temperature 1200 K) at 0.7 K/ps, under 0.3 GPa, and another, PET-MAD, annealed them. VASP, in r²SCAN+rVV10 without spin, then relaxed each glass's atoms and volume at 0 K. The melts were cooled under a load, which was chosen to bring six trial glasses near their measured densities. So fast a quench leaves more disorder than a real glass has, and the composition may really crystallise or unmix.", "cell": "Number 2 of 6. One cell's values scatter about the glass's.", "atoms_in_the_cell": {"Se": 87, "Si": 13}, "structure": {"method": "A learned potential's quench, last relaxed in r²SCAN+rVV10 by our DFT code.", "cubic_cell_side_angstrom": 14.592, "positions_angstrom": {"Se": [[6.73, 3.81, 12.56], [1.06, 8.17, 7.12], [9.82, 7.72, 7.55], [7.91, 1.76, 3.29], [4.5, 6.16, 14.59], [8.55, 10.54, 8.72], [9.45, 8.62, 13.06], [8.06, 12.25, 4.58], [2.86, 9.62, 6.74], [10.75, 10.07, 4.23], [3.75, 2.76, 8.82], [11.34, 13.45, 12.52], [4.53, 11.46, 14.38], [5.46, 7.32, 11.38], [3.35, 7.02, 4.68], [5.63, 1.4, 2.77], [0.91, 11.16, 9.47], [3.88, 6.06, 8.38], [7.44, 1.25, 10.05], [10.63, 5.99, 4.37], [9.56, 11.94, 10.37], [1.69, 8.27, 14.1], [12.89, 8.7, 9.44], [0.18, 5.3, 0.5], [5.03, 11.39, 9.5], [4.4, 8.45, 3.12], [13.59, 5.42, 7.93], [5.14, 0.32, 13.88], [2.95, 0.55, 9.17], [0.27, 5.4, 9.9], [10.71, 7.81, 9.71], [12.4, 10.62, 8.13], [12.74, 7.52, 13.09], [9.21, 0.65, 8.61], [11.15, 2.25, 4.7], [7.56, 6.81, 10.24], [2.97, 6.6, 12.88], [2.27, 11.05, 11.38], [9.05, 0.96, 13.17], [13.7, 14.52, 0.46], [1.32, 0.27, 7.59], [2.72, 0.07, 5.56], [3.75, 3.52, 5.15], [8.66, 6.56, 13.86], [5.91, 5.83, 7.15], [12.89, 11.84, 11.83], [11.11, 13.6, 2.64], [13.68, 4.28, 11.59], [5.59, 13.15, 11.02], [13.92, 8.87, 5.72], [0.19, 11.05, 0.64], [11.48, 0.67, 10.82], [3.59, 4.4, 1.24], [7.89, 12.66, 1.03], [12.69, 14.08, 9.21], [9.99, 5.57, 6.56], [0.69, 11.98, 2.76], [14.27, 0.56, 4.32], [12.66, 8.08, 0.79], [4.32, 8.09, 9.48], [10.21, 2.22, 0.21], [1.98, 13.23, 12.33], [7.81, 9.06, 2.18], [14.42, 2.07, 11.6], [1.73, 5.45, 2.24], [12.94, 5.54, 4.22], [2.14, 0.99, 1.83], [7.46, 9.93, 12.89], [6.75, 11.85, 8.0], [1.99, 11.72, 7.49], [14.08, 3.27, 7.04], [8.58, 3.19, 1.55], [7.97, 0.87, 6.58], [8.41, 11.99, 13.41], [11.35, 13.35, 6.13], [1.76, 2.04, 12.99], [6.72, 5.61, 3.62], [12.51, 10.41, 0.77], [7.12, 3.08, 6.84], [5.09, 13.71, 2.86], [7.28, 8.77, 5.64], [9.93, 4.13, 11.05], [13.97, 7.6, 3.75], [11.98, 2.25, 6.94], [0.1, 8.77, 12.49], [4.93, 0.13, 6.4], [13.64, 3.27, 0.9]], "Si": [[0.36, 14.2, 2.33], [6.53, 7.9, 3.66], [4.2, 13.11, 12.81], [11.78, 12.02, 9.82], [5.7, 13.2, 0.71], [12.02, 0.14, 4.41], [10.33, 12.31, 4.38], [0.58, 1.69, 0.32], [4.97, 5.43, 5.09], [4.92, 2.39, 6.83], [8.47, 10.04, 4.17], [8.22, 5.43, 11.9], [8.4, 2.56, 11.64]]}}, "density": {"method": "The volume that VASP's r²SCAN+rVV10 gave after the learned potential's quench.", "known_error": "It was about 4% under the measured density in 32 chalcogenide glasses and films.", "g_per_cm3": 3.87}, "thermal_conductivity": {"method": "Calculated by the harmonic theory of Allen and Feldman, in r²SCAN+rVV10 without spin, by our plane-wave PAW DFT code. That relaxed the cell's atoms again at its volume, to 0.003 eV/Å, and found its force constants by perturbation theory, at 300 eV and Γ. They were interpolated to 4×4×4 wavevectors, with the long-ranged forces of the Born charges. A mode's diffusivity sums its couplings to the others by the heat flux, and we gave that sum's delta function a Gaussian's standard deviation of 0.39 meV, which is four spacings of the lower half of the modes. The modes have Bose–Einstein statistics, and the structure is frozen at every temperature. Anharmonicity, the long free paths of sound waves, any electrons' heat and a film's interfaces are left out.", "known_error": "It usually reads low, and it failed its check on changes. For about 35 chalcogenide glasses and films at room temperature, it gave a median of about 0.75 of the measured value, and 0.6 to 1.15 for eight in ten. Most bulk selenides read about 0.7, as did Ge₂Sb₂Te₅, the best-measured film, while one laboratory's films and two Te-rich glasses mostly read high. It followed the changes among bulk Ge–Ga–Se glasses, but among like tellurides it did worse than assuming none. Other temperatures are unchecked, and many such glasses soften or crystallise below 600 K.", "at_300_k_w_per_m_k": 0.126, "along_x_y_and_z_at_300_k_w_per_m_k": [0.111, 0.141, 0.125], "by_temperature_w_per_m_k": {"100 K": 0.114, "150 K": 0.12, "200 K": 0.123, "250 K": 0.125, "300 K": 0.126, "400 K": 0.127, "500 K": 0.127, "600 K": 0.128}}, "dielectric_response": {"method": "Perturbation theory in r²SCAN+rVV10 by our DFT code, on one shifted k-point, with the ions' part from the harmonic modes at Γ. One soft mode can dominate that part in a cell.", "known_error": "These weren't checked against measurements, and defect levels in a quenched cell's gap can inflate them. In 99 chalcogenide cells the electronic constant was a median 6% above that of a method in VASP, and the static one 9%.", "electronic_dielectric_constant": 6.04, "static_dielectric_constant": 7.46, "mean_born_charges_e": {"Se": -0.34, "Si": 2.26}}, "run_times": ["r²SCAN+rVV10 relaxation, perturbation theory with a field and Allen–Feldman sums in our DFT code (100 atoms): 1,068 s on 16 vCPUs (AMD EPYC)."]}